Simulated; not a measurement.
{"conductor": "NbSi2 (C40)", "space_group": "P6_222 (180)", "shape": "a free-standing (10-10) film with both faces ending in Si that, as cut, lies 0.66 Å above the next layer, of Si", "atoms_in_the_bare_cut's_repeat": "Nb2Si6", "nominal_thickness_nm_at_r²SCAN's_lattice": 0.37, "series": ["The (10-10) films of NbSi2 (C40) with both faces ending in Si that, as cut, lies 0.66 Å above the next layer, of Si"], "about": "The ballistic conductance counts the channels that are open along the current, with the atoms at rest. It's the most that this perfect periodic structure could pass, with ideal contacts, and isn't a resistivity: a real line conducts far less once it's longer than a mean free path, and roughness can scatter its surface's states most.", "method": "Plane-wave PAW DFT in VASP, in r²SCAN, PBEsol, RPBE and PBEsol+SOC, at 450 eV, with the datasets Si and Nb_pv, about 15 Å of vacuum and no dipole correction. The structure is r²SCAN's, and in PBEsol and RPBE it's scaled evenly to that method's own bulk volume, without being relaxed again. PBEsol+SOC adds spin–orbit coupling to PBEsol's converged potential, without further self-consistency. The self-consistent run, which gives the work function, has a Gaussian smearing of 0.06 eV, and k-points that span 60 Å or more. In its fixed potential we took the bands and their slopes at 820 k-points in r²SCAN, on a mesh that is 4 times as fine near the Fermi level. Our own script then continued each level linearly across its cell of that mesh, found the chemical potential at 300 K, and averaged the number of open channels over the electrons' energies. The bulk's values are calculated likewise, along the same direction. The nominal thickness is that of a layer that holds the conductor's atoms at the bulk's mean volume for an atom. The excess energy is at 0 K, over as much of the bulk crystal as its atoms make, with the rest as diamond Si. That is a lower bound, as the conductor may form a richer compound before it can stand beside that element. 1 fΩ m² is 10⁻¹⁵ Ω m², and one quantum is 77.5 µS.", "structure_found_by": "It's a flat cut through the crystal. It keeps r²SCAN's bulk lattice along its plane, in the shortest repeat. PBEsol relaxed all its atoms, both as cut and from a shaken start with no symmetry. The shaken one ended no lower, to within 5 meV, so r²SCAN then relaxed the other. Longer repeats and other packings weren't searched, so it needn't be the lowest form, and a real film might reconstruct or break up. r²SCAN's relaxation has 0.1 eV of smearing, and k-points that span 40 Å or more. With those it also tried a start with parallel moments and one with mixed signs. No moment of 0.1 μB stayed that lowers the cell by 3 meV, so the final runs start with no spin.", "tests": "Our sums gave free electrons' exact conductance within 1% in one, two and three dimensions, but they can miscount at a node or a small gap, usually upwards, unless the mesh there is very fine. Several metals' bulk conductances are within about 1% of those that a second code, our DFT code, gave by another method, and CoSi's and CuAl2's within 3%. A finer mesh moved most tested bulks' by at most about 1%. In seven films, of Cu, Ru, Mo, NiAl, MoP, CoSi and NbAs, a cutoff of 600 eV, 5 Å more vacuum, denser k-points or a finer mesh for the bands moved r²SCAN's conductance by at most 1.1%, its excess energy by 0.4% and its work function by 0.03 eV (0.7%). ", "lab_check": "The conductance hasn't been checked against measurements. The work functions missed our check, on 24 clean faces of ten elements, in films of 1.5 nm or more, against Derry, Kern and Worth's recommended values (as arXiv:1902.07811 quotes them). On average r²SCAN's were 0.28 eV (5.9%) off, PBEsol's 0.20 eV (4.2%) and RPBE's 0.41 eV (8.7%), mostly too low, where our mark was 5%. Their changes between faces were 38 to 43% off, against a mark of 35%, though about 89% had the right sign.", "results": {"r²SCAN": {"ballistic_conductance_along": {"[1-210]": {"in_quanta_of_2e2_over_h_per_nm_of_width": 3.06, "per_area_of_the_cross_section_per_fOhm_m2": 0.641, "the_bulk's_per_fOhm_m2": 0.358, "over_the_bulk's": 1.79, "quanta_with_the_chemical_potential_shifted_by_eV": {"-0.2": 2.68, "-0.1": 2.28, "+0.1": 3.43, "+0.2": 3.45}, "conductivity_over_the_bulk's_if_all_states_had_one_lifetime": 2.06}, "[0001]": {"in_quanta_of_2e2_over_h_per_nm_of_width": 1.78, "per_area_of_the_cross_section_per_fOhm_m2": 0.372, "the_bulk's_per_fOhm_m2": 0.338, "over_the_bulk's": 1.1, "quanta_with_the_chemical_potential_shifted_by_eV": {"-0.2": 1.85, "-0.1": 1.57, "+0.1": 2.19, "+0.2": 2.77}, "conductivity_over_the_bulk's_if_all_states_had_one_lifetime": 1.09}}, "density_of_states_at_the_chemical_potential_per_eV_and_atom_of_the_conductor": 0.514, "the_bulk's_density_of_states": 0.327, "work_function_eV": 4.56, "excess_energy_eV_per_atom": 0.826, "excess_energy_per_nominal_surface_J_m2": 1.67}, "PBEsol": {"lengths_scaled_by": 0.9958, "ballistic_conductance_along": {"[1-210]": {"in_quanta_of_2e2_over_h_per_nm_of_width": 3.36, "per_area_of_the_cross_section_per_fOhm_m2": 0.707, "the_bulk's_per_fOhm_m2": 0.36, "over_the_bulk's": 1.96, "quanta_with_the_chemical_potential_shifted_by_eV": {"-0.2": 3.06, "-0.1": 2.82, "+0.1": 3.42, "+0.2": 3.36}, "conductivity_over_the_bulk's_if_all_states_had_one_lifetime": 2.6}, "[0001]": {"in_quanta_of_2e2_over_h_per_nm_of_width": 1.84, "per_area_of_the_cross_section_per_fOhm_m2": 0.387, "the_bulk's_per_fOhm_m2": 0.351, "over_the_bulk's": 1.1, "quanta_with_the_chemical_potential_shifted_by_eV": {"-0.2": 2.05, "-0.1": 1.79, "+0.1": 2.09, "+0.2": 2.55}, "conductivity_over_the_bulk's_if_all_states_had_one_lifetime": 1.23}}, "density_of_states_at_the_chemical_potential_per_eV_and_atom_of_the_conductor": 0.47, "the_bulk's_density_of_states": 0.353, "work_function_eV": 4.6, "excess_energy_eV_per_atom": 0.871, "excess_energy_per_nominal_surface_J_m2": 1.78}, "RPBE": {"lengths_scaled_by": 1.0076, "ballistic_conductance_along": {"[1-210]": {"in_quanta_of_2e2_over_h_per_nm_of_width": 3.36, "per_area_of_the_cross_section_per_fOhm_m2": 0.698, "the_bulk's_per_fOhm_m2": 0.354, "over_the_bulk's": 1.97, "quanta_with_the_chemical_potential_shifted_by_eV": {"-0.2": 2.98, "-0.1": 2.53, "+0.1": 3.26, "+0.2": 3.44}, "conductivity_over_the_bulk's_if_all_states_had_one_lifetime": 2.25}, "[0001]": {"in_quanta_of_2e2_over_h_per_nm_of_width": 1.84, "per_area_of_the_cross_section_per_fOhm_m2": 0.382, "the_bulk's_per_fOhm_m2": 0.34, "over_the_bulk's": 1.12, "quanta_with_the_chemical_potential_shifted_by_eV": {"-0.2": 2.0, "-0.1": 1.69, "+0.1": 2.22, "+0.2": 2.68}, "conductivity_over_the_bulk's_if_all_states_had_one_lifetime": 1.15}}, "density_of_states_at_the_chemical_potential_per_eV_and_atom_of_the_conductor": 0.599, "the_bulk's_density_of_states": 0.365, "work_function_eV": 4.48, "excess_energy_eV_per_atom": 0.732, "excess_energy_per_nominal_surface_J_m2": 1.46}, "PBEsol+SOC": {"lengths_scaled_by": 0.9958, "ballistic_conductance_along": {"[1-210]": {"in_quanta_of_2e2_over_h_per_nm_of_width": 3.36, "per_area_of_the_cross_section_per_fOhm_m2": 0.706, "the_bulk's_per_fOhm_m2": 0.36, "over_the_bulk's": 1.96, "quanta_with_the_chemical_potential_shifted_by_eV": {"-0.2": 3.08, "-0.1": 2.83, "+0.1": 3.42, "+0.2": 3.38}, "conductivity_over_the_bulk's_if_all_states_had_one_lifetime": 2.6}, "[0001]": {"in_quanta_of_2e2_over_h_per_nm_of_width": 1.84, "per_area_of_the_cross_section_per_fOhm_m2": 0.388, "the_bulk's_per_fOhm_m2": 0.351, "over_the_bulk's": 1.11, "quanta_with_the_chemical_potential_shifted_by_eV": {"-0.2": 2.04, "-0.1": 1.79, "+0.1": 2.08, "+0.2": 2.54}, "conductivity_over_the_bulk's_if_all_states_had_one_lifetime": 1.22}}, "density_of_states_at_the_chemical_potential_per_eV_and_atom_of_the_conductor": 0.47, "the_bulk's_density_of_states": 0.354}}, "agreement_on_the_conductance_per_area": {"[1-210]": {"range_across_methods_as_percent_of_their_mean": 10, "it_is": "above the bulk's in every method"}, "[0001]": {"range_across_methods_as_percent_of_their_mean": 4, "it_is": "above the bulk's in every method"}}, "structure_in_r²SCAN": {"repeat_A": [[4.8062, 0.0, 0.0], [0.0, 6.5891, 0.0]], "currents'_directions": {"[1-210]": [1.0, 0.0, 0.0], "[0001]": [0.0, 1.0, 0.0]}, "atoms_A": [["Si", 6.052, 3.031, 7.647], ["Si", 3.56, 5.755, 7.647], ["Si", 4.806, 7.687, 8.542], ["Nb", 3.605, 3.408, 8.9], ["Nb", 1.202, 5.378, 8.9], ["Si", 2.403, 7.687, 9.258], ["Si", 3.649, 5.755, 10.153], ["Si", 1.157, 3.031, 10.153]]}, "run_times": ["r²SCAN relaxation of a bulk crystal, in VASP, 4 runs (2 to 9 atoms): 14 to 308 s each on 16 vCPUs (AMD EPYC, Intel Xeon).", "r²SCAN bands of a bulk crystal, in VASP (9 atoms): 323 s on 32 vCPUs (AMD EPYC).", "PBEsol relaxation of a bulk crystal, in VASP, 4 runs (2 to 9 atoms): 5 to 167 s each on 16 vCPUs (AMD EPYC, Intel Xeon).", "PBEsol bands of a bulk crystal, in VASP (9 atoms): 148 s on 32 vCPUs (AMD EPYC).", "RPBE relaxation of a bulk crystal, in VASP, 4 runs (2 to 9 atoms): 10 to 211 s each on 16 vCPUs (AMD EPYC, Intel Xeon).", "RPBE bands of a bulk crystal, in VASP (9 atoms): 191 s on 32 vCPUs (Intel Xeon).", "PBEsol bands with spin–orbit coupling of a bulk crystal, in VASP (9 atoms): 907 s on 32 vCPUs (AMD EPYC).", "PBEsol relaxation of a film, in VASP, 2 runs (8 atoms): 203 to 455 s each on 16 vCPUs (AMD EPYC, Intel Xeon).", "r²SCAN relaxation of a film, in VASP (8 atoms): 211 s on 16 vCPUs (AMD EPYC).", "r²SCAN single point of a film, in VASP, 2 runs (8 atoms): 256 to 554 s each on 16 vCPUs (AMD EPYC).", "r²SCAN bands of a film, in VASP (8 atoms): 6,413 s on 16 vCPUs (AMD EPYC).", "r²SCAN single point of a bulk crystal, in VASP, 2 runs (2 to 9 atoms): 27 to 406 s each on 16 vCPUs (AMD EPYC).", "PBEsol bands of a film, in VASP (8 atoms): 1,384 s on 16 vCPUs (Intel Xeon).", "PBEsol single point of a bulk crystal, in VASP, 2 runs (2 to 9 atoms): 9 to 169 s each on 16 vCPUs (AMD EPYC, Intel Xeon).", "RPBE bands of a film, in VASP (8 atoms): 1,467 s on 16 vCPUs (AMD EPYC).", "RPBE single point of a bulk crystal, in VASP, 2 runs (2 to 9 atoms): 9 to 231 s each on 16 vCPUs (AMD EPYC).", "PBEsol bands with spin–orbit coupling of a film, in VASP (8 atoms): 5,801 s on 16 vCPUs (Intel Xeon)."]}